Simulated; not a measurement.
{"formula": "Sc8C3NS3", "space_group": "R-3m", "property": "orbital make-up of the electronic states", "method": {"name": "r²SCAN, with Löwdin's projections of the states", "program": "our DFT code", "known_error": "In our tests on 61 crystals, our DFT code and VASP agreed within 0.05 eV on a centre and 1 point on a share nine times in ten, but another choice of orbitals often changes a share by 10 to 60% of itself, and typically moves a centre by 0.1 eV, or by 0.3 for an early metal's d and 0.7 for a metal's p."}, "notes": ["Our DFT code projects the states on free atoms' orbitals, made orthogonal by Löwdin's method, and our own script averages over energy, so counts and shares are approximate.", "A shell's centre is the mean energy of the middle 80% of its filled states, over all its element's atoms, and its marks are the means around their 10% and 90% points. Its count includes its share of the bonds, so a formally empty shell has one too.", "What a shell has below the lowest energy that is counted, as in the 2s bands of N, O and F, is left out, so its count can be short.", "Energies are from the Fermi level, and states are counted down to −12 eV. A shell may have gaps between its marks, so its centre is a mean and needn't be a level. Weight in a distant band can pull a mark far out, and the centre too.", "Densities of states are of both spins, and are converged to about 5%, except beside narrow peaks and in dips. Those at the Fermi level are averaged over about 0.1 eV, so beside a steep edge they take in its tail.", "The rest of the states lies in shells that aren't named, such as most elements' outer s, or in no orbital, as between the atoms. Most metals' empty p shells aren't projected on, so their neighbours' counts and shares take in part of that weight.", "The d shell of Sc is wide enough to take in part of the neighbours' states, so its weight in the filled states and at the Fermi level can be too high."], "values": {"filled_shells": {"Sc 3d": {"electrons_per_atom": 1.7, "centre_eV": -2.9, "lower_mark_eV": -6.9, "upper_mark_eV": -0.5}, "C 2p": {"electrons_per_atom": 3.5, "centre_eV": -2.32, "lower_mark_eV": -3.6, "upper_mark_eV": -1.7}, "N 2p": {"electrons_per_atom": 4.3, "centre_eV": -3.81, "lower_mark_eV": -4.8, "upper_mark_eV": -3.0}, "S 3p": {"electrons_per_atom": 4.8, "centre_eV": -4.74, "lower_mark_eV": -5.9, "upper_mark_eV": -2.9}}, "states_at_the_fermi_level_per_eV_per_atom": 0.22, "mean_states_per_eV_per_atom_in_ranges_from_the_fermi_level": {"−1.5 to 0 eV": 0.16, "−0.3 to 0 eV": 0.26, "0 to 0.3 eV": 0.31, "0 to 1.5 eV": 0.36}, "shares_at_the_fermi_level_percent": {"Sc 3d": 88, "C 2p": 4, "S 3p": 3, "the rest": 5}, "states_at_the_fermi_level_per_eV_per_atom_of_its_element": {"Sc 3d": 0.37, "C 2p": 0.047, "N 2p": 0.007, "S 3p": 0.038}}, "structure": {"cell": {"a": 6.803, "c": 17.54}, "sites": [["Sc", "6c", 0, 0, 0.2362], ["Sc", "18h", 0.166, 0.834, 0.0975], ["C", "9d", 0.5, 0, 0.5], ["N", "3b", 0, 0, 0.5], ["S", "9e", 0.5, 0, 0]], "relaxed_in": "r²SCAN", "starting_structure": "a calculated one from the Alexandria database"}, "ground_state": {"method": "r²SCAN", "program": "our DFT code", "energy_above_hull_meV_per_atom": 16, "magnetic_order": "none"}, "notes_on_the_results": {"notes": ["Within 1.5 eV of the Fermi level the density of states, per eV and atom and averaged over about 0.1 eV, is highest (0.49) at the upper end of that range. Within 1.5 eV of the Fermi level it is lowest (0.020) at −1.00 eV."]}, "run_times": {"this_property": ["Our DFT code, r²SCAN single point with density of states (15 atoms, 7×7×7 k-mesh, 12×12×12 k-mesh for the density of states): 26 s on 16 vCPUs (AMD EPYC)."]}}